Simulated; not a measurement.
{"formula": "Pd6SnSbTe", "space_group": "I4mm", "property": "Mössbauer parameters", "of": {"nucleus": "121Sb"}, "method": {"name": "r²SCAN", "program": "dft", "known_error": "In our tests its isomer shifts missed 16 measured ones by 0.5 mm/s on average, and its quadrupole couplings missed 83 measured ones of various elements, three of them Sb's, by 10% in the median."}, "notes": ["The parameters are for atoms at rest. Velocities are for the γ ray of 37.13 keV. The coupling is eQVzz, for the ground level's tabulated quadrupole moment Q of −543 mb (Stone, IAEA, INDC(NDS)-0833, 2021).", "The isomer shift is against InSb, from the density at the nucleus by a straight line that is fitted to the measured shifts of 16 sites. In our tests that line put InSb itself at +0.47 mm/s, and not at zero. How well it ranks similar crystals hasn't been tested.", "Spin–orbit coupling is left out, which can move the gradients at and beside Sn, Sb and Te. In our tests it moved some heavy elements' by next to nothing, and Bi's in Bi₂Se₃ by over half."], "values": {"sites": {"Sb": {"isomer_shift_mm_per_s": -0.16, "quadrupole_coupling_mm_per_s": 8.23, "Vzz_1e21_V_per_m2": -18.8, "asymmetry": 0, "Vzz_axis": "along c (towards a neighbouring Pd)"}}}, "structure": {"cell": {"a": 4.026, "c": 20.844}, "sites": [["Pd", "2a", 0, 0, 0], ["Pd", "2a", 0, 0, 0.3001], ["Pd", "4b", 0, 0.5, 0.0955], ["Pd", "4b", 0, 0.5, 0.4051], ["Sn", "2a", 0, 0, 0.499], ["Sb", "2a", 0, 0, 0.1765], ["Te", "2a", 0, 0, 0.8154]], "relaxed_in": "r²SCAN", "starting_structure": "a calculated one, made by putting other elements into a structure from the Materials Project or the Crystallography Open Database and relaxing it with the learned potential PET-OMat"}, "ground_state": {"method": "r²SCAN", "program": "dft", "energy_above_hull_meV_per_atom": 32, "magnetic_order": "none"}, "notes_on_the_results": {"notes": ["By Löwdin's projections, Sb's valence shell holds 1.67 s and 3.26 p electrons, of which the p orbital along the axis of Vzz holds 1.21 electrons, and the two across it 1.03 each on average. These counts move charge from anions to cations, so they compare only between sites with like neighbours, and to about 0.03 electron. In our tests an imbalance of under 0.2 electron followed the gradient poorly. In a few test crystals an s electron was worth about −19 mm/s of shift, and a p electron +1."]}, "run_times": {"this_property": ["r²SCAN single point with electric field gradients (9 atoms, 2,304 k-points): 38 s on 16 vCPUs (Intel Xeon).", "r²SCAN single point with electric field gradients (9 atoms, 1,152 k-points): 75 s on 4 vCPUs (Intel Xeon).", "r²SCAN single point (9 atoms, 576 k-points): 63 s on 4 vCPUs (Intel Xeon).", "Together these used 19 vCPU-minutes."]}}